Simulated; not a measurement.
{"formula": "Np2Ti2O5S2", "space_group": "I4/mmm", "property": "band gap", "method": {"name": "HSE06, without phonons or spin–orbit coupling", "program": "dft", "known_error": "We have no test on such magnets, and in our tests on four magnetic dioxides of actinides HSE06 missed the measured gap by 0.3 eV on average."}, "notes": ["The least direct gap is taken within one spin.", "HSE06's band edges were sought on its k-mesh, at points where the ground state's bands lie at or near their edges, and where its own levels pointed to a narrower gap. So a place that symmetry doesn't fix is usually taken from those bands, and is only rough.", "HSE06 with spin–orbit coupling isn't set up here for magnets.", "Spin–orbit coupling, which is left out, splits a partly filled f shell, and may change this gap markedly.", "Coordinates of k are in the reciprocal axes of the conventional cell.", "The remaining notes are on the crystal's structure and ground state.", "A partly filled 5f shell has several states in r²SCAN, and a calculation can end in one that is up to 0.1 eV per atom above the lowest, with another gap and another ranking of the magnetic orders.", "The ground state's moments on neptunium are the spins alone, without the orbital moments that spin–orbit coupling brings. The real moments on neptunium, and their order, may be quite different, or they may vanish.", "r²SCAN puts the filled 5f levels of neptunium too high and the empty ones too low, so the real gap may be much wider than r²SCAN's, as it was by 1.5 to 2 eV in our tests of three dioxides.", "r²SCAN can choose the wrong magnetic order, or give one to a crystal that really has none."], "caution": "The crystal's structure or ground state is in some doubt; see the notes after the results.", "structure": {"cell": {"a": 3.854, "c": 23.021}, "sites": [["Np", "4e", 0, 0, 0.335], ["Ti", "4e", 0, 0, 0.0781], ["O", "2a", 0, 0, 0], ["O", "8g", 0, 0.5, 0.0975], ["S", "4e", 0, 0, 0.204]], "relaxed_in": "r²SCAN", "starting_structure": "a calculated one from the Alexandria database"}, "values": {"band_gap_eV": 0.5, "gap_type": "indirect, but nearly direct", "valence_top_at": "near k = (0.05, 0.01, 0.23)", "conduction_bottom_at": "Γ", "least_direct_gap_eV": 0.51, "least_direct_gap_at": "Γ", "band_gap_with_spin_orbit_eV": null}, "ground_state": {"method": "r²SCAN", "program": "dft", "energy_above_hull_meV_per_atom": 0, "band_gap_eV": 0.07, "band_gap_with_spin_orbit_eV": 0.0, "magnetic_order": "ferromagnetic", "kind_of_order_is_decided_in_this_method": false}, "notes_on_the_results": {"notes": ["At their nearest, the two edges' k-points lie 0.10 Å⁻¹ apart.", "Both edges belong to the majority spin.", "The remaining notes are on the crystal's structure and ground state.", "The magnetic order is undecided, since the lowest states are too close to rank with confidence.", "A distortion to a lower symmetry strains the crystal by up to 0.6% and shifts atoms by up to 0.03 Å, which is averaged out in the structure that is given."]}, "run_times": {"this_property": ["HSE06 single point with band energies, 5 runs (11 atoms, 42 k-points, spin-polarised): from 3.7 min (bands at 6 k-points) to 6.2 min (bands at 5 k-points) on 16 vCPUs (Intel Xeon), summing to 24 min.", "PBEsol+U single point, 2 runs (11 atoms, 20 k-points, spin-polarised): 20 s to 2.0 min each on 4 vCPUs (Intel Xeon).", "PBEsol+U search for the lowest filling of the orbitals (11 atoms, 20 k-points, spin-polarised, light settings): 94 s on 4 vCPUs (Intel Xeon).", "Together these used 6.8 vCPU-hours."]}}